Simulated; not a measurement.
{"formula": "Cr3RuN", "space_group": "Pm-3m", "property": "altermagnetism and spin splitting", "method": {"name": "r²SCAN", "program": "dft", "known_error": "Its classing of a given order agreed with a second analysis for all 137 antiferromagnets in our tests, so it is as sure as the calculated order and structure."}, "notes": ["In the calculated order, spins are opposed in half of the Cr–Cr pairs at 2.75 Å and in all at 3.89 Å. The real crystal's pattern can be another.", "The remaining notes are on the crystal's structure and ground state.", "r²SCAN can give a metal moments that are too large, or that the real one lacks, and can choose the wrong order.", "r²SCAN puts the magnetic metals Cr, Fe and Co too low in energy beside many of their compounds, so this crystal's energy above the hull may be too high."], "caution": "The crystal's structure or ground state is in some doubt; see the notes after the results.", "values": {"is_altermagnet": false, "largest_spin_moment_within_a_sphere_μB": 2.06}, "structure": {"cell": {"a": 3.892}, "sites": [["Cr", "3c", 0, 0.5, 0.5], ["Ru", "1a", 0, 0, 0], ["N", "1b", 0.5, 0.5, 0.5]], "relaxed_in": "r²SCAN", "starting_structure": "a calculated one from the Alexandria database"}, "ground_state": {"method": "r²SCAN", "program": "dft", "energy_above_hull_meV_per_atom": 192, "magnetic_order": "antiferromagnetic"}, "notes_on_the_results": {"notes": ["It isn't an altermagnet, since a translation takes one spin's atoms to the other's, which makes the two spins' bands the same at every k-point. None of the orders that were searched is one.", "The remaining notes are on the crystal's structure and ground state.", "In its magnetic order, a distortion strains the crystal by up to 1.1%, which is averaged out in the structure that is given."]}}